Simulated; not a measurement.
{"material": "A free film of tetragonal (P4₂/nmc) Hf0.5Zr0.5O2 with (101) faces, 6 layers of cations thick, at its crystal's own lattice, bare, doped with 1 × (1 Ba for Hf and 1 O vacancy) in the cell", "series": ["A free film of tetragonal (P4₂/nmc) Hf0.5Zr0.5O2 with (101) faces, 6 layers of cations thick, at its crystal's own lattice, bare, doped with 1 × (a dopant's neutral group) in the cell. What changes is the dopant.", "A free film of a compound in the phase tetragonal (P4₂/nmc) with (101) faces, 6 layers of cations thick, at its crystal's own lattice, bare, doped with 1 × (1 Ba for the host's cation and 1 O vacancy) in the cell. What changes is the compound.", "A free film of Hf0.5Zr0.5O2, 6 layers of cations thick, with 4 in each, at its crystal's own lattice, doped with 1 × (1 Ba for Hf and 1 O vacancy) in the cell. What changes is the phase and its face."], "method": "Plane-wave PAW DFT in VASP 6.6.1, with static nuclei and a 600 eV cutoff, on a neutral periodic film of Zr12Hf11BaO47 with 14 Å of vacuum and a dipole correction. It was cut from the crystal's r²SCAN+rVV10 structure (indexed on a cell of 3.580, 3.580 and 5.181 Å at 90.0°, 90.0° and 90.0°), with a face of 7.159 × 7.243 Å at 60.4°. Hf and Zr fill alternate planes, which cross the film. Energies are on a 1×2 k-mesh that is shifted off Γ. Levels are on a 2×2 one with Γ, which can miss a band's edge, and so are HSE06's energies, as differences from r²SCAN+rVV10's. One-shot HSE06 is HSE06's energy and levels on r²SCAN+rVV10's orbitals, without self-consistency. There is no vibrational energy, substrate or electrode. The cell has 24 cation sites, 4 in each layer, so the dopants aren't dilute. At each depth the learned potential PET-MAD, with an electrostatic term of ours, searched their sites and surroundings, from the undoped film's r²SCAN+rVV10 structure. The dopants stay in the named layers of cations, or for an anion beside them, and anything that only balances their charge may lie about a layer further. The middle is only 2 layers under a face's, so it isn't the bulk. It is both central layers, which dopants may share, so the sign of the vacuum's step there can depend on which the search took. A dopant may also take a Zr's place, and that Zr then takes a nearby Hf's in its layer. r²SCAN+rVV10 relaxed the lowest few, with every atom free and steps from PET-MAD, and the other functionals' values are single points on the lowest that keeps the phase, or failing that the lowest. For the solution energy the undoped film takes up 1 cation of rock-salt BaO and gives off 1 cation of monoclinic HfO2. By our own mark, a doped film keeps its phase if the bonds of the half of its cations that lie furthest from the dopants are, as vectors, within 0.16 Å of the undoped film's on average.", "known_errors": ["r²SCAN+rVV10's segregation energies, against 4 estimated from annealed surfaces (Y in ZrO2 and Al2O3, Ca in MgO and Mg in Al2O3): 143% off on average (our mark is 50%), and 3 are too large in size; 4 of 4 have the right sign. This missed our marks. Their trends across dopants, and the solution energies, are unchecked.", "The crystals' ionisation energies in HSE06, one-shot or self-consistent, against 9 from photoemission on oxides and GaN: 7% off on average (our mark is 10%), and 3 are too large in size; the changes between them are 71% off (mark 50%), and 24 of 27 go the right way. This missed our marks.", "A search with twice the effort, from another seed, found a lower form, by over 0.05 eV a cell, in 3 of 35 of the dopants' depths that keep their phase. The largest gain was 1.05 eV a cell, or 70% of their mean solution energy.", "In PBEsol, Quantum ESPRESSO's energies for each area differ from VASP's by 1.1% on average, in 82 of our bare films.", "On average over the 306 of our bare Hf0.5Zr0.5O2 films that had both, one-shot HSE06 differs from self-consistent HSE06 by 0.2% in the energy for each area, +0.05 eV (+0.6%) in the ionisation energy and +0.13 eV (+2.4%) in the gap.", "A dopant's own empty level may be further off. One-shot gaps are wider than self-consistent ones by 10% in TiO2, 32% in CeO2, and within 5% of them in our other compounds that had both.", "A doped film often has several nearly tied forms, and which is lowest can change the vacuum's step by 1 eV, or as much as its whole size."], "doubts": ["Some of these results are doubtful; see the notes after them."], "thickness_at_the_crystal's_density_nm": 1.77, "segregation_energy_eV_per_Ba": {"about": "The film's energy with the dopants there, over that with them in its middle.", "in the top layer": {"r²SCAN+rVV10": -2.189, "r²SCAN": -1.966, "PBEsol": -1.998, "LDA": -2.449, "one-shot HSE06": -1.825, "methods_agree_on_the_sign": "yes"}, "in the second layer": {"r²SCAN+rVV10": -0.225, "r²SCAN": -0.109, "PBEsol": -0.217, "LDA": -0.475, "one-shot HSE06": 0.014, "methods_agree_on_the_sign": "too close to tell"}}, "about_the_edges": "Against the vacuum beside each face. The film's own edges are its last filled and first empty levels, wherever in the film they lie.", "the_undoped_film's_own_edges_eV": {"r²SCAN+rVV10": {"top": {"ionisation_energy": 7.13, "electron_affinity": 2.75}, "bottom": {"ionisation_energy": 7.14, "electron_affinity": 2.77}, "gap": 4.37}, "one-shot HSE06": {"top": {"ionisation_energy": 7.87, "electron_affinity": 2.24}, "bottom": {"ionisation_energy": 7.89, "electron_affinity": 2.26}, "gap": 5.63}}, "about_the_sites": "Coordinations are Hoppe's effective ones, with their weighted bond lengths, and charges are Bader's. A vacancy's place is the undoped film's O site that is left over when the others are paired with the doped film's anions. Those often move so that two or more sites share the vacancy, and another of them, a few Å away, could then as well have been given.", "with_the_dopants": {"in the top layer": {"search": "PET-MAD relaxed 580 starts, of which 143 left the phase, and r²SCAN+rVV10 relaxed 4. Of PET-MAD's starts, 8 came from the forms that like dopants or hosts take. The others ended -0.42 (out of the phase), +0.00 and +0.00 eV from this one.", "r²SCAN+rVV10_change_in_the_bonds_far_from_them_A": 0.02, "that_change_in_each_layer_from_the_top_A": [0.6, 0.27, 0.1, 0.03, 0.01, 0.02], "solution_energy_eV_per_Ba": {"r²SCAN+rVV10": -1.888, "r²SCAN": -1.914, "PBEsol": -1.923, "LDA": -2.045, "one-shot HSE06": -2.051, "methods_agree_on_the_sign": "yes"}, "change_from_the_undoped_film_in_the_top's_vacuum_over_the_bottom's_eV": {"r²SCAN+rVV10": -1.23, "r²SCAN": -1.23, "PBEsol": -1.2, "LDA": -1.22}, "the_film's_own_edges_eV": {"r²SCAN+rVV10": {"top": {"ionisation_energy": 5.67, "electron_affinity": 1.52}, "bottom": {"ionisation_energy": 6.91, "electron_affinity": 2.76}, "gap": 4.15}, "one-shot HSE06": {"top": {"ionisation_energy": 6.44, "electron_affinity": 1.01}, "bottom": {"ionisation_energy": 7.68, "electron_affinity": 2.26}, "gap": 5.42}}, "r²SCAN+rVV10_sites": [{"what": "Ba", "depth_under_the_top_layer_A": -0.46, "coordination": 6.7, "bond_A": 2.62, "bader_charge_e": 1.59}, {"what": "O vacancy", "depth_under_the_top_layer_A": 0.8, "distances_to_those_before_A": [4.13]}]}, "in the second layer": {"search": "PET-MAD relaxed 632 starts, of which 226 left the phase, and r²SCAN+rVV10 relaxed 4. Of PET-MAD's starts, 12 came from the forms that like dopants or hosts take. The others ended -0.04 (out of the phase), +0.00 and +0.13 eV from this one.", "r²SCAN+rVV10_change_in_the_bonds_far_from_them_A": 0.06, "that_change_in_each_layer_from_the_top_A": [0.54, 0.54, 0.28, 0.1, 0.04, 0.05], "solution_energy_eV_per_Ba": {"r²SCAN+rVV10": 0.075, "r²SCAN": -0.057, "PBEsol": -0.142, "LDA": -0.07, "one-shot HSE06": -0.212, "methods_agree_on_the_sign": "no"}, "change_from_the_undoped_film_in_the_top's_vacuum_over_the_bottom's_eV": {"r²SCAN+rVV10": -0.65, "r²SCAN": -0.65, "PBEsol": -0.61, "LDA": -0.61}, "the_film's_own_edges_eV": {"r²SCAN+rVV10": {"top": {"ionisation_energy": 6.49, "electron_affinity": 2.13}, "bottom": {"ionisation_energy": 7.16, "electron_affinity": 2.8}, "gap": 4.36}, "one-shot HSE06": {"top": {"ionisation_energy": 7.23, "electron_affinity": 1.64}, "bottom": {"ionisation_energy": 7.9, "electron_affinity": 2.31}, "gap": 5.59}}, "r²SCAN+rVV10_sites": [{"what": "Ba", "depth_under_the_top_layer_A": 3.08, "coordination": 7.9, "bond_A": 2.576, "bader_charge_e": 1.54}, {"what": "O vacancy", "depth_under_the_top_layer_A": 0.88, "distances_to_those_before_A": [4.08]}]}, "in the middle": {"search": "PET-MAD relaxed 346 starts, of which 320 left the phase, and r²SCAN+rVV10 relaxed 5. Of PET-MAD's starts, 11 came from the forms that like dopants or hosts take. None kept it in PET-MAD's first search, so one of DFT's starts had the dopants simply put in the undoped film. The others ended +0.14 (out of the phase), +0.29 (out of the phase), +1.77 (out of the phase) and +1.77 (out of the phase) eV from this one.", "r²SCAN+rVV10_change_in_the_bonds_far_from_them_A": 0.49, "that_change_in_each_layer_from_the_top_A": [0.46, 0.46, 0.46, 0.62, 0.61, 0.55], "solution_energy_eV_per_Ba": {"r²SCAN+rVV10": 0.3, "r²SCAN": 0.052, "PBEsol": 0.075, "LDA": 0.404, "one-shot HSE06": -0.226, "methods_agree_on_the_sign": "no"}, "change_from_the_undoped_film_in_the_top's_vacuum_over_the_bottom's_eV": {"r²SCAN+rVV10": -0.37, "r²SCAN": -0.37, "PBEsol": -0.34, "LDA": -0.36}, "the_film's_own_edges_eV": {"r²SCAN+rVV10": {"top": {"ionisation_energy": 6.47, "electron_affinity": 2.4}, "bottom": {"ionisation_energy": 6.85, "electron_affinity": 2.79}, "gap": 4.07}, "one-shot HSE06": {"top": {"ionisation_energy": 7.22, "electron_affinity": 1.93}, "bottom": {"ionisation_energy": 7.6, "electron_affinity": 2.32}, "gap": 5.29}}, "r²SCAN+rVV10_sites": [{"what": "Ba", "depth_under_the_top_layer_A": 9.1, "coordination": 8.1, "bond_A": 2.607, "bader_charge_e": 1.54}, {"what": "O vacancy", "depth_under_the_top_layer_A": 9.87, "distances_to_those_before_A": [1.88]}]}}, "r²SCAN+rVV10_structure_with_the_dopants_in_the_top_layer": {"cell_A": [[7.159, 0.0, 0.0], [3.58, 6.297, 0.0], [0.0, 0.0, 30.5]], "fractional_positions": {"O": "0.1180 0.2636 0.7704; 0.0444 0.8013 0.7603; 0.6532 0.8004 0.7590; 0.6553 0.1832 0.7572; 0.2681 0.9526 0.7153; 0.2788 0.4046 0.7109; 0.8139 0.4149 0.7099; 0.9374 0.6714 0.6754; 0.4925 0.0466 0.6699; 0.9444 0.0683 0.6671; 0.4386 0.6158 0.6657; 0.0954 0.3014 0.6283; 0.5937 0.2806 0.6218; 0.6501 0.7255 0.6138; 0.1221 0.7429 0.6120; 0.2821 0.9630 0.5773; 0.7675 0.9554 0.5699; 0.7978 0.3869 0.5673; 0.2905 0.4009 0.5653; 0.4321 0.6236 0.5271; 0.9301 0.6170 0.5261; 0.9813 0.0518 0.5168; 0.4632 0.0581 0.5162; 0.6078 0.2828 0.4781; 0.1043 0.2819 0.4778; 0.1349 0.7153 0.4694; 0.6323 0.7202 0.4689; 0.7709 0.9469 0.4304; 0.2705 0.9443 0.4301; 0.8047 0.3810 0.4203; 0.3069 0.3798 0.4202; 0.9431 0.6044 0.3813; 0.4433 0.6044 0.3811; 0.4704 0.0460 0.3731; 0.9700 0.0477 0.3729; 0.6077 0.2707 0.3326; 0.1083 0.2707 0.3325; 0.1404 0.7104 0.3245; 0.6399 0.7103 0.3244; 0.7806 0.9308 0.2867; 0.2797 0.9314 0.2864; 0.8065 0.3735 0.2786; 0.3062 0.3740 0.2785; 0.9454 0.5973 0.2359; 0.4454 0.5977 0.2359; 0.4763 0.0427 0.2297; 0.9749 0.0427 0.2296", "Ba": "0.4528 0.5923 0.7585", "Zr": "0.9574 0.5877 0.7394; 0.9590 0.1066 0.7384; 0.2877 0.9215 0.6464; 0.7792 0.9325 0.6365; 0.1154 0.2536 0.5468; 0.6069 0.2642 0.5457; 0.9517 0.5792 0.4497; 0.4529 0.5814 0.4491; 0.7909 0.9062 0.3541; 0.2902 0.9064 0.3538; 0.6272 0.2285 0.2595; 0.1266 0.2301 0.2594", "Hf": "0.4315 0.1013 0.7378; 0.2686 0.4517 0.6449; 0.7663 0.4259 0.6435; 0.6098 0.7627 0.5459; 0.1108 0.7533 0.5441; 0.9520 0.0852 0.4494; 0.4506 0.0833 0.4489; 0.2876 0.4113 0.3520; 0.7876 0.4111 0.3519; 0.1228 0.7436 0.2568; 0.6228 0.7433 0.2568"}}, "notes_on_the_results": {"doubts": ["The film with the dopants in the top layer is only metastable. Another, in which the bonds far from them change by 0.48 Å, lies 0.42 eV a cell lower in r²SCAN+rVV10. No barrier towards the lower film was calculated, so this one may only rest on a shoulder on the way there.", "The film with the dopants in the second layer is only metastable. Another, in which the bonds far from them change by 0.59 Å, lies 0.04 eV a cell lower in r²SCAN+rVV10. No barrier towards the lower film was calculated, so this one may only rest on a shoulder on the way there.", "No film that was relaxed with the dopants in the middle keeps its phase: the bonds far from them change by 0.49 Å. So the values there, and the segregation energies that count from them, include that rearrangement of the film, and depend on the search.", "The undoped film may have such a lower form too, whether or not its own record has found one, so this doesn't show that the dopants cause it."]}, "run_times": ["a crystal's r²SCAN+rVV10 relaxation in VASP, with steps from PET-MAD, 2 runs (12 atoms): 246 to 473 s each on 16 vCPUs (AMD EPYC).", "a search of the faces with the learned potential PET-MAD, 2 runs (72 atoms): 333 to 535 s each on 16 vCPUs (AMD EPYC).", "a film's r²SCAN+rVV10 relaxation in VASP, with steps from PET-MAD, 26 runs (71 to 72 atoms): 537 to 2,349 s each on 16 vCPUs (AMD EPYC, Intel Xeon).", "a search of the dopants' sites with the learned potential PET-MAD, 12 runs (71 atoms): 238 to 668 s each on 32 vCPUs (AMD EPYC, Intel Xeon).", "a search of the dopants' sites with the learned potential PET-MAD, 6 runs (71 atoms): 35 to 201 s each on 8 vCPUs (AMD EPYC, Intel Xeon).", "a film's single points in VASP, in r²SCAN+rVV10, r²SCAN, PBEsol and the LDA, with Bader's charges by critic2, 4 runs (71 to 72 atoms): 1,268 to 1,858 s each on 16 vCPUs (AMD EPYC, Intel Xeon).", "a film's one-shot HSE06 single point in VASP, after one in r²SCAN+rVV10, 4 runs (71 to 72 atoms): 1,032 to 1,868 s each on 32 vCPUs (AMD EPYC, Intel Xeon).", "a crystal's single points in VASP, in r²SCAN+rVV10, r²SCAN, PBEsol and the LDA, with Bader's charges by critic2, 2 runs (2 to 12 atoms): 71 to 261 s each on 8 vCPUs (AMD EPYC).", "a crystal's one-shot HSE06 single point in VASP, after one in r²SCAN+rVV10, 3 runs (2 to 12 atoms): 39 to 313 s each on 8 vCPUs (AMD EPYC).", "a crystal's r²SCAN+rVV10 relaxation in VASP, with steps from PET-MAD (2 atoms): 98 s on 8 vCPUs (AMD EPYC).", "a crystal's single points in VASP, in r²SCAN+rVV10, r²SCAN, PBEsol and the LDA, with Bader's charges by critic2 (12 atoms): 176 s on 16 vCPUs (AMD EPYC)."]}